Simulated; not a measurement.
{"material": "amorphous Si₆₆La₂₉P₅ oxide", "family": "silicate glasses and oxynitrides", "design": {"base": "Si", "second": "P", "second_percent": 5, "third": "La", "third_percent": 29, "fourth": null, "fourth_percent": 0, "nitrogen": 0}, "nominal_atomic_percent": {"La": 10.07, "O": 65.28, "P": 1.74, "Si": 22.92}, "method": "The learned potential PET-MAD-S 1.6 cooled 6 melts of about 101 atoms (starting temperature 3600 to 4200 K) at 80 to 93 K/ps, with its pressure corrected to DFT's, to 45% of their starting temperature, and then to 300 K in a few ps. r²SCAN+rVV10 then relaxed each glass's atoms and volume at 0 K. Springs kept the hot anions from pairing. So fast a quench leaves more disorder than a real glass has, and the composition may really crystallise or unmix. VASP then calculated the cells in r²SCAN+rVV10 at one k-point, without spin. A cell counts as relaxed if no force is over 0.15 eV/Å. A learned potential proposes how the ions follow a strain or a field, and directions in which it slides are pinned. That can leave one cell's modulus a fifth too high. The moduli are Voigt's averages, an upper bound. Neighbours are counted within 1.32 times the cation's usual distance to its three nearest anions, and their means are over the cations. The mean bond length averages each kind of bond's median. The formation energy is from the elements' crystals and molecules, whose runs had their own cutoff and k-meshes, with no correction. ε∞ and the Born charges are plain r²SCAN's. The spectrum is VASP's r²SCAN+U, with a U of 3 eV on La's 4f shell, in Dudarev's form. It is of independent electrons on a 2×2×2 mesh, with the empty bands raised by HSE06's shift from r²SCAN+U's levels. Tauc's line is fitted where α is 30,000 to 200,000 per cm, and no gap is given where it ends well below the cells' lowest transitions. The index is at 633 nm, from ε∞ in a finite field, with that spectrum's dispersion.", "check_against_measurements": {"summary": "Against measurements on dense films and bulk glasses of oxides and oxynitrides, this method's mean error, and its root-mean-square error in a change, were: density 1% low and 5% (45 cases); Young's modulus 18% low and 21% (29 cases); index 1% high and 3% (34 cases); dielectric constant κ 3% low and 37% (76 cases); Tauc gap 13% low and 23% (31 cases, and 1 with no value). Over amorphous materials of all sorts, they were 1% high and 2% for 50 bond lengths, and 1% high and 13% for 53 coordination numbers. No formation energy or thermal conductivity was compared. Those cases had no U on La, so the Tauc gap and the index with it haven't been compared with measurements.", "properties": {"density": {"bar": "met", "least_change_taken_as_resolved": "12%"}, "Young's modulus": {"bar": "missed, with an error in a change of 21% (23% among films), against a bar of 11% and 64% for predicting no change", "least_change_taken_as_resolved": "26%"}, "refractive index": {"bar": "missed, with an error in a change of 4.1% among films, against a bar of 3.5% and 19% for predicting no change", "least_change_taken_as_resolved": "7%"}, "dielectric constant κ": {"bar": "missed, with an error in a change of 37% (45% among films), against a bar of 15% and 90% for predicting no change", "least_change_taken_as_resolved": "57%"}, "Tauc gap": {"bar": "missed, with an error in a change of 23%, against a bar of 9% and 39% for predicting no change", "least_change_taken_as_resolved": "26%"}, "mean bond length": {"bar": "missed, with an error in a change of 2.7% among films, against a bar of 2% and 22% for predicting no change", "least_change_taken_as_resolved": "4%"}, "mean coordination number": {"bar": "missed, with an error in a change of 13% (15% among films), against a bar of 10% and 69% for predicting no change", "least_change_taken_as_resolved": "17%"}}}, "density_g_per_cm3": {"mean": 3.635, "standard_error": 0.031, "cells": 6}, "youngs_modulus_gpa": {"mean": 57.328, "standard_error": 3.579, "cells": 4}, "refractive_index": {"mean": 1.665, "standard_error": 0.007, "cells": 4}, "static_dielectric_constant": {"mean": 9.129, "standard_error": 0.408, "cells": 4}, "tauc_gap_ev": {"mean": 6.438, "standard_error": 0.109, "cells": 4}, "mean_coordination": {"mean": 4.82, "standard_error": 0.031, "cells": 6}, "mean_bond_length_angstrom": {"mean": 1.978, "standard_error": 0.005, "cells": 6}, "formation_energy_ev_per_atom": {"mean": -3.185, "standard_error": 0.006, "cells": 6}, "reuss_lower_bound_on_youngs_modulus_gpa": 43.673, "neighbours": {"La": {"O": {"number": 6.836, "median_distance_angstrom": 2.496}}, "O": {"La": {"number": 1.05, "median_distance_angstrom": 2.496}, "P": {"number": 0.111, "median_distance_angstrom": 1.533}, "Si": {"number": 1.401, "median_distance_angstrom": 1.625}}, "P": {"O": {"number": 4.0, "median_distance_angstrom": 1.533}}, "Si": {"O": {"number": 4.0, "median_distance_angstrom": 1.625}}}, "spectrum": {"note": "Near and below the gap it includes the defect states that so fast a quench leaves.", "photon_energy_ev": [5.4, 5.9, 6.4, 6.9, 7.4, 7.9, 8.4, 8.9, 9.4], "epsilon_2": [0.0, 0.004, 0.035, 0.149, 0.444, 0.949, 1.614, 2.104, 2.288]}, "notes_on_the_results": {"remarks": ["Cell 1 gave no elastic constants. They came out unstable, which this method's noise can cause.", "Cell 6 gave no elastic constants. They came out unstable, which this method's noise can cause.", "HSE06's highest filled and lowest empty levels at Γ, which may be a defect's, lie 5.82, 5.95, 5.79, 6.31 eV apart in the cells. It puts the six levels on each side of the gap 1.18 eV further apart, on average, than r²SCAN+U does.", "Tauc's line is fitted to the cells' mean r²SCAN+U spectrum of independent electrons, raised by that much, where α is 30,000 to 200,000 cm⁻¹. α first reaches 10,000 cm⁻¹ at 6.60 eV and 100,000 cm⁻¹ at 7.55 eV.", "The cells' own indices are 1.650, 1.672, 1.681, 1.659, and those cells' mean density is 3.628 g/cm³."]}, "run_times": ["melt and quench on the learned potential PET-MAD-S 1.6 (with VASP's single points, to correct its pressure), 6 runs (101 to 103 atoms): 6,015 to 8,345 s each on 4 vCPUs (AMD EPYC).", "r²SCAN+rVV10 relaxation in VASP, 6 runs (101 to 103 atoms): 482 to 2,238 s each on 16 vCPUs (AMD EPYC, Intel Xeon).", "r²SCAN response to a field in VASP, 4 runs (101 to 103 atoms): 1,667 to 2,395 s each on 16 vCPUs (AMD EPYC).", "r²SCAN response to a field in VASP (again, by damped steps, as the Born charges had missed their sum rule), 3 runs (101 atoms): 2,542 to 3,536 s each on 16 vCPUs (AMD EPYC).", "r²SCAN+rVV10 force constants in VASP, 4 runs (101 to 103 atoms): 726 to 1,061 s each on 16 vCPUs (AMD EPYC, Intel Xeon).", "r²SCAN+rVV10 elastic constants in VASP, with no result, 2 runs: 1,234 to 1,303 s each on 16 vCPUs (AMD EPYC, Intel Xeon).", "HSE06 levels in VASP, 4 runs (101 to 103 atoms): 202 to 651 s each on 16 vCPUs (AMD EPYC, Intel Xeon).", "r²SCAN+rVV10 elastic constants in VASP, 4 runs (101 to 103 atoms): 1,314 to 1,763 s each on 16 vCPUs (AMD EPYC, Intel Xeon).", "r²SCAN+U levels in VASP, 4 runs (101 to 103 atoms): 171 to 427 s each on 4 vCPUs (AMD EPYC, Intel Xeon).", "r²SCAN+U optical spectrum in VASP, 4 runs (101 to 103 atoms): 520 to 1,780 s each on 16 vCPUs (AMD EPYC)."]}